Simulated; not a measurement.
{"formula": "Ti4In5Al2", "space_group": "P2/m", "property": "orbital make-up of the electronic states", "method": {"name": "r²SCAN, with Löwdin's projections of the states", "program": "our DFT code", "known_error": "In our tests on 61 crystals, our DFT code and VASP agreed within 0.05 eV on a centre and 1 point on a share nine times in ten, but another choice of orbitals often changes a share by 10 to 60% of itself, and typically moves a centre by 0.1 eV, or by 0.3 for an early metal's d and 0.7 for a metal's p."}, "notes": ["Our DFT code projects the states on free atoms' orbitals, made orthogonal by Löwdin's method, and our own script averages over energy, so counts and shares are approximate.", "A shell's centre is the mean energy of the middle 80% of its filled states, over all its element's atoms, and its marks are the means around their 10% and 90% points. Its count includes its share of the bonds, so a formally empty shell has one too.", "Energies are from the Fermi level, and states are counted down to −17 eV. A shell may have gaps between its marks, so its centre is a mean and needn't be a level. Weight in a distant band can pull a mark far out, and the centre too.", "Densities of states are of both spins, and are converged to about 5%, except beside narrow peaks and in dips. Those at the Fermi level are averaged over about 0.1 eV, so beside a steep edge they take in its tail.", "The rest of the states lies in shells that aren't named, such as most elements' outer s, or in no orbital, as between the atoms. Most metals' empty p shells aren't projected on, so their neighbours' counts and shares take in part of that weight.", "These states are calculated without spin–orbit coupling, which would split In 5p."], "caution": "The crystal's structure or ground state is in some doubt; see the notes after the results.", "structure": {"cell": {"a": 7.467, "b": 3.056, "c": 9.252, "beta": 94.93}, "sites": [["Ti", "2m", 0.2618, 0, 0.5672], ["Ti", "2m", 0.3101, 0, 0.1334], ["In", "1b", 0, 0.5, 0], ["In", "2n", 0.0483, 0.5, 0.3267], ["In", "2n", 0.343, 0.5, 0.8558], ["Al", "2n", 0.427, 0.5, 0.3682]], "relaxed_in": "r²SCAN", "starting_structure": "a calculated one from the Alexandria database"}, "values": {"filled_shells": {"Ti 3d": {"electrons_per_atom": 3.0, "centre_eV": -1.48, "lower_mark_eV": -4.3, "upper_mark_eV": -0.3}, "In 5s": {"electrons_per_atom": 1.1, "centre_eV": -6.11, "lower_mark_eV": -9.0, "upper_mark_eV": -2.5}, "In 5p": {"electrons_per_atom": 2.2, "centre_eV": -3.32, "lower_mark_eV": -7.5, "upper_mark_eV": -0.9}, "Al 3p": {"electrons_per_atom": 2.3, "centre_eV": -3.51, "lower_mark_eV": -7.4, "upper_mark_eV": -1.2}}, "states_at_the_fermi_level_per_eV_per_atom": 0.43, "mean_states_per_eV_per_atom_in_ranges_from_the_fermi_level": {"−1.5 to 0 eV": 0.65, "−0.3 to 0 eV": 0.36, "0 to 0.3 eV": 0.56, "0 to 1.5 eV": 0.94}, "shares_at_the_fermi_level_percent": {"Ti 3d": 80, "In 5p": 11, "Al 3p": 3, "In 5s": 1, "the rest": 5}, "states_at_the_fermi_level_per_eV_per_atom_of_its_element": {"Ti 3d": 0.95, "In 5s": 0.013, "In 5p": 0.1, "Al 3p": 0.07}}, "ground_state": {"method": "r²SCAN", "program": "our DFT code", "energy_above_hull_meV_per_atom": 56, "magnetic_order": "antiferromagnetic"}, "notes_on_the_results": {"notes": ["Within 1.5 eV of the Fermi level the density of states, per eV and atom and averaged over about 0.1 eV, is highest (1.20) at +1.05 eV. Within 1.5 eV of the Fermi level it is lowest (0.35) at −0.20 eV.", "The remaining notes are on the crystal's structure and ground state.", "Only some starts reach its moments, and DFT often gives such a metal moments that the real one lacks, so this one's may not be real."]}, "run_times": {"this_property": ["Our DFT code, r²SCAN single point with density of states (22 atoms, 180 k-points, 1,296-point k-mesh for the density of states, spin-polarised): 5.8 min on 16 vCPUs (AMD EPYC)."]}}